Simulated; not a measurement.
{"material": "Fe(110) on MoB(112) (α-MoB structure)", "family": "metal films on borides", "design": {"metal": "Fe(110)", "substrate": "MoB(112)"}, "interface": "Fe(110) on MoB(112) (α-MoB structure)", "metal_structure": "bcc", "model": "A clean film on a clean face, at 0 K. It is strained to a common cell with at least six of its atoms to a layer, and never to a smaller one or a multiple of that, even where the two lattices match, so it usually meets the face at many different sites. The work of adhesion is the work to part them, or twice the metal's surface energy if that is less. The contact angle follows from it by the Young–Dupré equation.", "method": "r²SCAN+rVV10 with PAW at 450 eV, in the DFT code. The learned potential PET-MAD searched for the face's reconstruction and the film's placing, and DFT relaxed the lowest that it found, with the ceramic's lower half held and the film's outer layers rigid. There is no dipole correction. Each material's crystal and surface energy, and an insulator's band edges, were calculated once beforehand, and aren't among this design's timed runs.", "check_against_measurements": {"summary": "The work of adhesion was compared with published wetting, mostly read at second hand (Samsonov 1973, Passerone 2006 and 2007, and others). Nearly all is of liquid drops, whose works were divided by 0.78, the median ratio of the liquids' measured tensions to the calculated surface energies. On 18 pairs, changes were 1.21 J/m² off, against 1.36 for predicting none. All 18 were calculated to wet fully, though 13 were measured at over 90°, perhaps on oxidised faces. Each value is then twice the metal's surface energy, whatever the substrate. With one disputed pair, Cu on TiB₂, the method is no better than predicting no change. The height is unchecked. Those pairs are all on TiB₂, ZrB₂ and HfB₂, so the other borides are unchecked, as are films of Sb, Bi and compounds.", "properties": {"work of adhesion": {"bar": "missed, with an error in a change of 1.21 J/m² where at most 0.45 was allowed, and 55% of signs right where 80% were needed", "least_change_taken_as_resolved": "1.3 J/m²"}}}, "warnings": ["PET-MAD has no spin and distorts iron films, so this placing is little better than random. A defect left in the film can lower the work by about 0.25 J/m².", "The pair was screened for reactions by a potential with no spin, which can miss this metal's."], "work_of_adhesion_J_per_m2": 4.59, "work_to_part_J_per_m2": 4.59, "work_to_part_before_sides_relax_J_per_m2": 5.03, "work_to_part_by_PET_MAD_J_per_m2": 5.26, "given_back_as_sides_relax_J_per_m2": {"film": 0.2, "ceramic": 0.24}, "contact_angle_degrees": 52, "metal_surface_energy_J_per_m2": 2.84, "ceramic_surface_energy_mean_of_both_faces_J_per_m2": 3.06, "first_layer_above_highest_ceramic_atom_angstrom": 1.65, "first_layer_to_nearest_ceramic_atom": {"Fe–B": {"least_angstrom": 2.04, "mean_angstrom": 2.35, "film_atoms": 20, "film_atoms_near_the_least": 13, "near_means_within_angstrom": 0.35}, "Fe–Mo": {"least_angstrom": 2.39, "mean_angstrom": 2.63, "film_atoms": 20, "film_atoms_near_the_least": 14, "near_means_within_angstrom": 0.35}}, "in_the_top_angstrom_of_a_cell_of_the_bare_face": "4 B and 4 Mo", "area_angstrom2": 115.5, "film_principal_strains": [0.0155, -0.0134], "angle_as_laid_between_film_shortest_in_plane_bond_and_face_shortest_repeat_degrees": 44.8, "k_mesh": [3, 2, 1], "crystals": ["MoB is indexed in I41/amd, with a = 3.111 Å, c = 16.931 Å, as DFT relaxed it. It started from the Crystallography Open Database's entry 9008953, which PET-MAD relaxed first."], "structure_relaxed_by_PET_MAD": {"cell_angstrom": [[4.4, 8.747, 0.0], [-8.8, 8.747, 0.0], [0.0, 0.0, 25.482]], "elements": ["B", "B", "B", "B", "B", "B", "Mo", "Mo", "Mo", "Mo", "Mo", "Mo", "Mo", "Mo", "Mo", "Mo", "Mo", "Mo", "B", "B", "B", "B", "B", "B", "B", "B", "B", "B", "B", "B", "Mo", "Mo", "Mo", "Mo", "Mo", "Mo", "Mo", "Mo", "Mo", "Mo", "Mo", "Mo", "B", "B", "B", "B", "B", "B", "B", "B", "B", "B", "B", "B", "Mo", "Mo", "Mo", "Mo", "Mo", "Mo", "Mo", "Mo", "Mo", "Mo", "Mo", "Mo", "B", "B", "B", "B", "B", "B", "B", "B", "B", "B", "B", "B", "Mo", "Mo", "Mo", "Mo", "Mo", "Mo", "Mo", "Mo", "Mo", "Mo", "Mo", "Mo", "B", "B", "B", "B", "B", "B", "Fe", "Fe", "Fe", "Fe", "Fe", "Fe", "Fe", "Fe", "Fe", "Fe", "Fe", "Fe", "Fe", "Fe", "Fe", "Fe", "Fe", "Fe", "Fe", "Fe", "Fe", "Fe", "Fe", "Fe", "Fe", "Fe", "Fe", "Fe", "Fe", "Fe", "Fe", "Fe", "Fe", "Fe", "Fe", "Fe", "Fe", "Fe", "Fe", "Fe", "Fe", "Fe", "Fe", "Fe", "Fe", "Fe", "Fe", "Fe", "Fe", "Fe", "Fe", "Fe", "Fe", "Fe", "Fe", "Fe", "Fe", "Fe", "Fe", "Fe", "Fe", "Fe", "Fe", "Fe", "Fe", "Fe", "Fe", "Fe", "Fe", "Fe", "Fe", "Fe", "Fe", "Fe", "Fe", "Fe", "Fe", "Fe", "Fe", "Fe"], "positions_angstrom": [[-5.514, 6.449, 5.5], [-5.514, 15.196, 5.5], [-1.114, 6.449, 5.5], [-4.388, 10.822, 5.5], [0.013, 2.076, 5.5], [0.013, 10.822, 5.5], [-2.19, 11.414, 5.799], [-6.59, 11.414, 5.799], [-2.19, 2.667, 5.799], [-3.31, 15.786, 5.798], [1.09, 7.04, 5.798], [-3.31, 7.04, 5.798], [-1.107, 8.787, 6.126], [-5.507, 8.787, 6.126], [3.294, 8.787, 6.126], [-4.393, 13.161, 6.125], [0.007, 4.414, 6.125], [-4.393, 4.414, 6.125], [-2.172, 13.824, 5.868], [2.228, 5.077, 5.868], [-2.172, 5.077, 5.868], [-3.328, 9.451, 5.869], [-7.728, 9.451, 5.869], [1.072, 9.451, 5.869], [-3.306, 14.566, 7.602], [1.094, 5.819, 7.602], [-3.306, 5.819, 7.602], [-2.195, 10.192, 7.602], [-6.595, 10.192, 7.602], [2.205, 10.192, 7.602], [-4.374, 10.866, 7.812], [0.027, 2.12, 7.812], [0.027, 10.866, 7.812], [-5.528, 6.493, 7.812], [-5.528, 15.239, 7.812], [-1.127, 6.493, 7.812], [-7.7, 8.232, 8.207], [1.1, 8.232, 8.207], [-3.3, 8.232, 8.207], [-2.2, 12.606, 8.207], [-6.6, 12.606, 8.207], [-2.2, 3.859, 8.207], [-4.4, 13.287, 8.384], [-0.0, 4.54, 8.384], [-4.4, 4.54, 8.384], [-1.1, 8.913, 8.384], [-5.5, 8.913, 8.384], [3.3, 8.913, 8.384], [-1.095, 14.001, 9.795], [-5.502, 14.021, 9.74], [-1.114, 5.257, 9.73], [-4.396, 9.647, 9.747], [0.0, 0.893, 9.753], [0.005, 9.642, 9.75], [-2.174, 10.348, 9.921], [-6.593, 10.331, 9.898], [2.206, 10.327, 9.917], [-3.309, 14.698, 9.929], [1.089, 5.956, 9.904], [-3.316, 5.945, 9.936], [-5.519, 7.675, 10.364], [3.28, 7.701, 10.362], [-1.124, 7.68, 10.347], [-4.371, 12.06, 10.361], [0.04, 3.316, 10.332], [0.018, 12.064, 10.413], [-2.188, 12.721, 10.58], [-6.589, 12.766, 10.506], [-2.164, 3.972, 10.484], [-7.718, 8.375, 10.534], [1.09, 8.368, 10.519], [-3.314, 8.401, 10.508], [-3.31, 13.444, 11.904], [1.122, 4.722, 11.93], [-3.319, 4.89, 12.685], [-2.209, 9.09, 11.869], [-6.605, 9.067, 11.83], [2.198, 9.101, 11.922], [-4.4, 9.78, 12.072], [0.031, 1.088, 12.082], [-0.008, 9.71, 12.065], [-1.154, 14.132, 12.143], [-5.499, 14.156, 12.052], [-1.094, 5.385, 12.004], [-3.363, 15.897, 12.457], [1.092, 7.102, 12.401], [-3.373, 7.18, 12.409], [-2.223, 11.467, 12.555], [-6.51, 11.504, 12.365], [-2.171, 2.792, 12.392], [-4.392, 12.217, 12.737], [0.1, 3.413, 12.639], [0.055, 12.091, 12.763], [-5.577, 7.758, 12.749], [3.278, 7.903, 12.711], [-1.213, 7.711, 12.677], [2.323, 14.89, 14.242], [1.285, 12.614, 14.46], [0.039, 10.538, 14.319], [3.976, 16.725, 14.485], [-0.032, 17.124, 14.39], [-0.002, 14.684, 14.383], [-1.137, 12.631, 14.34], [2.106, 18.033, 13.922], [-2.027, 18.106, 13.831], [-2.136, 15.716, 14.536], [-3.444, 13.609, 13.972], [0.032, 19.74, 14.37], [-3.459, 19.967, 14.311], [-4.253, 17.536, 14.418], [-5.436, 15.385, 14.227], [-1.537, 21.699, 14.462], [-5.089, 21.738, 14.308], [-5.74, 19.469, 14.536], [-6.853, 17.529, 14.072], [-3.396, 23.39, 14.502], [3.718, 14.574, 16.113], [2.806, 12.216, 16.255], [1.561, 9.995, 16.138], [0.982, 7.664, 16.127], [1.98, 16.422, 16.032], [1.197, 14.058, 16.23], [-0.048, 11.879, 16.246], [-0.957, 9.564, 16.153], [0.313, 18.328, 16.307], [-0.514, 15.897, 16.27], [-1.894, 13.797, 16.134], [-2.439, 11.337, 15.816], [-1.762, 19.645, 15.976], [-2.489, 17.383, 16.144], [-3.844, 15.146, 16.029], [-4.35, 12.822, 16.119], [-3.425, 21.464, 16.056], [-4.216, 19.115, 16.266], [-5.523, 16.929, 16.15], [-6.25, 14.613, 16.199], [2.387, 14.706, 17.963], [1.287, 12.519, 17.963], [0.187, 10.332, 17.963], [3.487, 16.892, 17.963], [0.627, 16.455, 17.963], [-0.473, 14.268, 17.963], [-1.573, 12.082, 17.963], [1.727, 18.642, 17.963], [-1.133, 18.204, 17.963], [-2.233, 16.017, 17.963], [-3.333, 13.831, 17.963], [-0.033, 20.391, 17.963], [-2.893, 19.954, 17.963], [-3.993, 17.767, 17.963], [-5.093, 15.58, 17.963], [-1.793, 22.14, 17.963], [-4.653, 21.703, 17.963], [-5.753, 19.516, 17.963], [-6.853, 17.33, 17.963], [-3.553, 23.89, 17.963], [3.817, 14.924, 19.982], [2.717, 12.738, 19.982], [1.617, 10.551, 19.982], [0.517, 8.364, 19.982], [2.057, 16.674, 19.982], [0.957, 14.487, 19.982], [-0.143, 12.3, 19.982], [-1.243, 10.113, 19.982], [0.297, 18.423, 19.982], [-0.803, 16.236, 19.982], [-1.903, 14.05, 19.982], [-3.003, 11.863, 19.982], [-1.463, 20.172, 19.982], [-2.563, 17.986, 19.982], [-3.663, 15.799, 19.982], [-4.763, 13.612, 19.982], [-3.223, 21.922, 19.982], [-4.323, 19.735, 19.982], [-5.423, 17.548, 19.982], [-6.523, 15.362, 19.982]]}, "structure_relaxed_by_DFT": {"cell_angstrom": [[4.4, 8.747, 0.0], [-8.8, 8.747, 0.0], [0.0, 0.0, 25.482]], "elements": ["B", "B", "B", "B", "B", "B", "Mo", "Mo", "Mo", "Mo", "Mo", "Mo", "Mo", "Mo", "Mo", "Mo", "Mo", "Mo", "B", "B", "B", "B", "B", "B", "B", "B", "B", "B", "B", "B", "Mo", "Mo", "Mo", "Mo", "Mo", "Mo", "Mo", "Mo", "Mo", "Mo", "Mo", "Mo", "B", "B", "B", "B", "B", "B", "B", "B", "B", "B", "B", "B", "Mo", "Mo", "Mo", "Mo", "Mo", "Mo", "Mo", "Mo", "Mo", "Mo", "Mo", "Mo", "B", "B", "B", "B", "B", "B", "B", "B", "B", "B", "B", "B", "Mo", "Mo", "Mo", "Mo", "Mo", "Mo", "Mo", "Mo", "Mo", "Mo", "Mo", "Mo", "B", "B", "B", "B", "B", "B", "Fe", "Fe", "Fe", "Fe", "Fe", "Fe", "Fe", "Fe", "Fe", "Fe", "Fe", "Fe", "Fe", "Fe", "Fe", "Fe", "Fe", "Fe", "Fe", "Fe", "Fe", "Fe", "Fe", "Fe", "Fe", "Fe", "Fe", "Fe", "Fe", "Fe", "Fe", "Fe", "Fe", "Fe", "Fe", "Fe", "Fe", "Fe", "Fe", "Fe", "Fe", "Fe", "Fe", "Fe", "Fe", "Fe", "Fe", "Fe", "Fe", "Fe", "Fe", "Fe", "Fe", "Fe", "Fe", "Fe", "Fe", "Fe", "Fe", "Fe", "Fe", "Fe", "Fe", "Fe", "Fe", "Fe", "Fe", "Fe", "Fe", "Fe", "Fe", "Fe", "Fe", "Fe", "Fe", "Fe", "Fe", "Fe", "Fe", "Fe"], "positions_angstrom": [[-5.514, 6.449, 5.5], [-5.514, 15.196, 5.5], [-1.114, 6.449, 5.5], [-4.388, 10.822, 5.5], [0.013, 2.076, 5.5], [0.013, 10.822, 5.5], [-2.19, 11.414, 5.799], [-6.59, 11.414, 5.799], [-2.19, 2.667, 5.799], [-3.31, 15.786, 5.798], [1.09, 7.04, 5.798], [-3.31, 7.04, 5.798], [-1.107, 8.787, 6.126], [-5.507, 8.787, 6.126], [3.294, 8.787, 6.126], [-4.393, 13.161, 6.125], [0.007, 4.414, 6.125], [-4.393, 4.414, 6.125], [-2.172, 13.824, 5.868], [2.228, 5.077, 5.868], [-2.172, 5.077, 5.868], [-3.328, 9.451, 5.869], [-7.728, 9.451, 5.869], [1.072, 9.451, 5.869], [-3.306, 14.566, 7.602], [1.094, 5.819, 7.602], [-3.306, 5.819, 7.602], [-2.195, 10.192, 7.602], [-6.595, 10.192, 7.602], [2.205, 10.192, 7.602], [-4.374, 10.866, 7.812], [0.027, 2.12, 7.812], [0.027, 10.866, 7.812], [-5.528, 6.493, 7.812], [-5.528, 15.239, 7.812], [-1.127, 6.493, 7.812], [-7.7, 8.232, 8.207], [1.1, 8.232, 8.207], [-3.3, 8.232, 8.207], [-2.2, 12.606, 8.207], [-6.6, 12.606, 8.207], [-2.2, 3.859, 8.207], [-4.4, 13.287, 8.384], [0.0, 4.54, 8.384], [-4.4, 4.54, 8.384], [-1.1, 8.913, 8.384], [-5.5, 8.913, 8.384], [3.3, 8.913, 8.384], [-1.103, 14.009, 9.739], [-5.506, 14.014, 9.726], [-1.105, 5.252, 9.743], [-4.396, 9.635, 9.745], [0.008, 0.894, 9.733], [-0.002, 9.627, 9.737], [-2.193, 10.318, 9.902], [-6.587, 10.324, 9.901], [2.204, 10.323, 9.897], [-3.306, 14.707, 9.891], [1.091, 5.944, 9.897], [-3.313, 5.936, 9.899], [-5.509, 7.689, 10.371], [3.288, 7.691, 10.338], [-1.116, 7.66, 10.34], [-4.39, 12.062, 10.334], [0.025, 3.31, 10.352], [-0.004, 12.049, 10.367], [-2.205, 12.753, 10.512], [-6.6, 12.761, 10.517], [-2.213, 3.988, 10.522], [-7.689, 8.39, 10.517], [1.099, 8.374, 10.522], [-3.297, 8.375, 10.529], [-3.296, 13.492, 11.925], [1.108, 4.693, 12.092], [-3.31, 4.678, 12.026], [-2.211, 9.07, 11.973], [-6.59, 9.086, 12.016], [2.195, 9.055, 11.955], [-4.387, 9.789, 12.034], [-0.011, 1.05, 12.003], [-0.023, 9.759, 12.016], [-1.12, 14.152, 12.016], [-5.486, 14.202, 11.977], [-1.092, 5.358, 12.011], [-3.321, 15.892, 12.381], [1.068, 7.117, 12.378], [-3.3, 7.066, 12.361], [-2.227, 11.508, 12.377], [-6.505, 11.507, 12.373], [-2.209, 2.704, 12.372], [-4.381, 12.298, 12.674], [0.058, 3.3, 12.711], [0.016, 12.155, 12.793], [-5.483, 7.78, 12.801], [3.314, 7.824, 12.685], [-1.16, 7.735, 12.667], [2.592, 15.16, 14.457], [1.523, 12.913, 14.417], [0.463, 10.654, 14.446], [4.016, 17.066, 14.499], [0.493, 16.732, 14.546], [-0.293, 14.466, 14.454], [-1.311, 12.234, 14.549], [2.103, 18.527, 14.312], [-1.362, 18.196, 14.355], [-2.178, 15.925, 14.587], [-3.287, 13.684, 14.177], [0.14, 20.102, 14.473], [-3.063, 19.929, 14.564], [-4.008, 17.644, 14.441], [-5.076, 15.487, 14.469], [-1.612, 21.955, 14.418], [-4.564, 21.925, 14.468], [-5.538, 19.722, 14.549], [-6.648, 17.582, 14.263], [-3.24, 23.899, 14.653], [3.967, 15.055, 16.518], [2.845, 12.888, 16.512], [1.775, 10.691, 16.506], [0.744, 8.48, 16.518], [2.221, 16.813, 16.451], [1.09, 14.653, 16.483], [0.04, 12.444, 16.514], [-1.046, 10.214, 16.467], [0.413, 18.478, 16.455], [-0.742, 16.308, 16.552], [-1.806, 14.091, 16.467], [-2.842, 11.886, 16.464], [-1.369, 20.176, 16.471], [-2.507, 18.016, 16.498], [-3.589, 15.817, 16.509], [-4.612, 13.6, 16.451], [-3.088, 21.963, 16.508], [-4.242, 19.801, 16.578], [-5.329, 17.615, 16.494], [-6.347, 15.398, 16.567], [2.516, 14.781, 18.515], [1.416, 12.594, 18.515], [0.316, 10.407, 18.515], [3.616, 16.967, 18.515], [0.756, 16.53, 18.515], [-0.344, 14.343, 18.515], [-1.444, 12.157, 18.515], [1.856, 18.717, 18.515], [-1.004, 18.279, 18.515], [-2.104, 16.093, 18.515], [-3.204, 13.906, 18.515], [0.096, 20.466, 18.515], [-2.764, 20.029, 18.515], [-3.864, 17.842, 18.515], [-4.964, 15.655, 18.515], [-1.664, 22.215, 18.515], [-4.524, 21.778, 18.515], [-5.624, 19.591, 18.515], [-6.724, 17.405, 18.515], [-3.424, 23.965, 18.515], [3.946, 14.999, 20.534], [2.846, 12.813, 20.534], [1.746, 10.626, 20.534], [0.646, 8.439, 20.534], [2.186, 16.749, 20.534], [1.086, 14.562, 20.534], [-0.014, 12.375, 20.534], [-1.114, 10.188, 20.534], [0.426, 18.498, 20.534], [-0.674, 16.311, 20.534], [-1.774, 14.125, 20.534], [-2.874, 11.938, 20.534], [-1.334, 20.247, 20.534], [-2.434, 18.061, 20.534], [-3.534, 15.874, 20.534], [-4.634, 13.687, 20.534], [-3.094, 21.997, 20.534], [-4.194, 19.81, 20.534], [-5.294, 17.623, 20.534], [-6.394, 15.437, 20.534]]}, "run_times": ["search of a film's placings with PET-MAD (176 atoms): 178 s on 16 vCPUs (Intel Xeon).", "r²SCAN+rVV10 relaxation of a slab, 2 runs (176 atoms): 295 to 4,878 s each on 60 vCPUs (AMD EPYC).", "r²SCAN+rVV10 relaxation of a slab, 5 runs (80 to 96 atoms): 97 to 868 s each on 16 vCPUs (AMD EPYC, Intel Xeon)."]}